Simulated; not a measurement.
{"series": "on Ru(0001), with a quarter layer of O in hcp hollows (2×2): M(NMe₂)₄ dissociates at its bond to NMe₂", "what_changes": "the central atom M", "about": "These values are gathered from the members' own records, and the series may have further members that aren't given here. A pair of members is compared in the methods that have both. The methods disagree on it if two put it in opposite orders, each by more than any stated margin, and it's otherwise too close to tell if one is within that margin. Signs are counted likewise. A percentage is null where the mean size is within the margin. Agreement between methods doesn't show that they're right.", "quantities": [{"quantity": "the saddle's energy from the gas, in eV", "methods_and_checks": ["Plane-wave PAW DFT on slabs in the DFT code, with no zero-point terms. A learned potential proposed the structures, r²SCAN+rVV10 converged them, and any other method is a single point on those. This sort of step missed our check against measurements. Against 10 barriers from the gas to the dissociation of H₂, CH₄ and NH₃ on elemental metals, derived from experiments, r²SCAN+rVV10 was off by 0.34 eV on average (55% of their mean size), and too low in 9. Of 24 differences over 0.3 eV between those cases, r²SCAN+rVV10 had the right sign in 24, and was off by 0.26 eV (35%) on average. Most of the references are for a rigid face, where ours relaxes. That of H₂ on Ru is on the way in from the gas, where ours is a later saddle. No precursor was checked. RPBE has no dispersion term, so can put a state that dispersion binds, as it does a large adsorbed molecule, far too high. The methods' agreement is therefore also counted without it."], "members": [{"member": "Hf", "note": "Its own record lists a doubt.", "r²SCAN+rVV10": -3.02, "rev-vdW-DF2": -2.47, "RPBE": 0.98}, {"member": "Ti", "note": "Its own record lists a doubt. Its path starts with one bond already parted, for which no saddle was located.", "r²SCAN+rVV10": -2.46, "rev-vdW-DF2": -1.94, "RPBE": 1.44}], "agreement": {"margin": 0.03, "all methods but RPBE": {"on_each_member's_sign": {"agree": 2, "disagree": 0}, "on_each_pair's_order": {"agree": 1, "disagree": 0}}, "all methods": {"on_each_member's_sign": {"agree": 0, "disagree": 2}, "on_each_pair's_order": {"agree": 1, "disagree": 0}}, "rev-vdW-DF2 against r²SCAN+rVV10": {"on_each_member's_sign": {"agree": 2, "disagree": 0}, "on_each_pair's_order": {"agree": 1, "disagree": 0}, "mean_difference": 0.535, "mean_absolute_difference_as_percent_of_the_mean_size": 19.5, "mean_absolute_difference_in_changes_between_members_as_percent_of_their_mean_size": 5.4}, "RPBE against r²SCAN+rVV10": {"on_each_member's_sign": {"agree": 0, "disagree": 2}, "on_each_pair's_order": {"agree": 1, "disagree": 0}, "mean_difference": 3.95, "mean_absolute_difference_as_percent_of_the_mean_size": 144.2, "mean_absolute_difference_in_changes_between_members_as_percent_of_their_mean_size": 17.9}}}, {"quantity": "the reaction energy, in eV", "methods_and_checks": ["Plane-wave PAW DFT on slabs in the DFT code, with no zero-point terms. A learned potential proposed the structures, r²SCAN+rVV10 converged them, and any other method is a single point on those. This sort of step missed our check against measurements. Against 10 barriers from the gas to the dissociation of H₂, CH₄ and NH₃ on elemental metals, derived from experiments, r²SCAN+rVV10 was off by 0.34 eV on average (55% of their mean size), and too low in 9. Of 24 differences over 0.3 eV between those cases, r²SCAN+rVV10 had the right sign in 24, and was off by 0.26 eV (35%) on average. Most of the references are for a rigid face, where ours relaxes. That of H₂ on Ru is on the way in from the gas, where ours is a later saddle. No precursor was checked. RPBE has no dispersion term, so can put a state that dispersion binds, as it does a large adsorbed molecule, far too high. The methods' agreement is therefore also counted without it."], "members": [{"member": "Hf", "note": "Its own record lists a doubt.", "r²SCAN+rVV10": -3.55, "rev-vdW-DF2": -2.95, "RPBE": 0.61}, {"member": "Ti", "note": "Its own record lists a doubt.", "r²SCAN+rVV10": -3.49, "rev-vdW-DF2": -2.87, "RPBE": 0.59}], "agreement": {"margin": 0.03, "all methods but RPBE": {"on_each_member's_sign": {"agree": 2, "disagree": 0}, "on_each_pair's_order": {"agree": 1, "disagree": 0}}, "all methods": {"on_each_member's_sign": {"agree": 0, "disagree": 2}, "on_each_pair's_order": {"agree": 0, "disagree": 0, "too_close_to_tell": 1}}, "rev-vdW-DF2 against r²SCAN+rVV10": {"on_each_member's_sign": {"agree": 2, "disagree": 0}, "on_each_pair's_order": {"agree": 1, "disagree": 0}, "mean_difference": 0.61, "mean_absolute_difference_as_percent_of_the_mean_size": 17.3, "mean_absolute_difference_in_changes_between_members_as_percent_of_their_mean_size": 33.3}, "RPBE against r²SCAN+rVV10": {"on_each_member's_sign": {"agree": 0, "disagree": 2}, "on_each_pair's_order": {"agree": 0, "disagree": 0, "too_close_to_tell": 1}, "mean_difference": 4.12, "mean_absolute_difference_as_percent_of_the_mean_size": 117.0, "mean_absolute_difference_in_changes_between_members_as_percent_of_their_mean_size": 133.3}}}]}